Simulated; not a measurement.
{"formula": "BaMnS2", "space_group": "P4/nmm", "property": "band gap and magnetic moments under pressure", "method": {"name": "r²SCAN+rVV10, from cells of slightly less and more volume with the shape and atoms relaxed, at 0 K", "program": "dft", "known_error": "In our tests of r²SCAN on nine mostly stiff crystals without moments, the gap's dE/d ln V was on average 1.0 eV from the measured one and its dE/dP 7 meV per GPa, though a soft crystal's error per GPa can be many times that, and those tests say nothing of a magnet's slopes."}, "notes": ["The remaining notes are on the crystal's structure and ground state.", "Without a U, the gap in r²SCAN+rVV10 of a compound with moments on an open d shell can be several times too narrow.", "r²SCAN+rVV10 can choose the wrong magnetic order, or give one to a crystal that really has none."], "caution": "Some of these results are doubtful; see the notes after them.", "values": {"gap_slope_with_pressure_meV_per_GPa": -65.5, "gap_slope_with_log_volume_eV": 3.5, "least_direct_gap_slope_with_log_volume_eV": 3.5, "log_moment_slope_with_log_volume": 0.21, "hydrostatic_bulk_modulus_GPa": 53.3}, "structure": {"origin_choice": 2, "cell": {"a": 4.663, "c": 9.001}, "sites": [["Ba", "2c", 0.25, 0.25, 0.3037], ["Mn", "2c", 0.25, 0.25, 0.9074], ["S", "2a", 0.75, 0.25, 0], ["S", "2c", 0.25, 0.25, 0.6468]], "relaxed_in": "r²SCAN+rVV10", "starting_structure": "a calculated one from the Alexandria database"}, "ground_state": {"method": "r²SCAN+rVV10", "program": "dft", "energy_above_hull_meV_per_atom": 37, "band_gap_eV": 1.28, "magnetic_order": "antiferromagnetic"}, "notes_on_the_results": {"notes": ["With 2% less and more volume (steps of 0.02 in ln V), and the shape and atoms relaxed, in the same magnetic order, the pressure changes by +1.11 and −1.02 GPa, which is a bulk modulus of 53.3 GPa. Each 1% of volume changes a by 0.32% and c by 0.36%.", "The r²SCAN+rVV10 gap changes by −74 meV when squeezed and by +66 meV when stretched, so dE/d ln V is 3.50 eV and dE/dP is −65.5 meV per GPa.", "The gap stays direct, so the least direct gap has nearly the same slope.", "The integral of the spin density's size, which is 1.16 μB per atom, changes by −0.44% when squeezed and by +0.41% when stretched, so d ln m/d ln V is 0.21.", "In this method a strain lowers the structure's energy, so it is mechanically unstable, and these results are for it with its symmetry kept.", "The remaining notes are on the crystal's structure and ground state.", "The crystal lies 37 meV per atom above another structure of this formula, one from the Materials Project in space group Pnma."]}, "run_times": {"this_property": ["r²SCAN+rVV10 relaxation in a fixed cell, 6 runs (16 atoms, 96 k-points, spin-polarised): from 12 s (1 step) to 25 s (4 steps) on 16 vCPUs (AMD EPYC), summing to 1.7 min.", "r²SCAN+rVV10 single point with band energies, 3 runs (16 atoms, 96 k-points, spin-polarised): from 14 s to 20 s (both of those: bands at 47 k-points) on 16 vCPUs (AMD EPYC), summing to 53 s.", "Together these used 42 vCPU-minutes."]}}